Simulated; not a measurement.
{"formula": "Ba5Nb4O15", "space_group": "P-3m1", "property": "Seebeck coefficient against doping and temperature", "of": {"carriers": "holes"}, "method": {"name": "Boltzmann equation at a constant relaxation time, on r²SCAN's bands with spin–orbit coupling", "program": "The DFT code and BoltzTraP2 26.3.1", "known_error": "In our only tests with gaps over 1 eV in r²SCAN, on three oxides and TiCoSb, whose gaps reach 2.2 eV, it fell short of all 14 measured coefficients, typically by a third. Our checks add no k-points between the lines that a note describes, so a value can occasionally be off by several times what they show, above all where many bands cross near an edge, as in a supercell."}, "notes": ["Each mass is that of one parabolic band with as many holes and the same conductivity or Seebeck coefficient.", "The values without an axis are for grains of all orientations side by side.", "While one sign of carrier conducts, the coefficient depends on how the relaxation time changes with energy, and not on its length. The second set of values has scattering in proportion to the density of states, which in doped crystals missed measurements by more, nearly always falling short, and sometimes had the wrong sign.", "Doping only moves the Fermi level in the static crystal's bands, which is crude at 10²¹ per cm³. Phonon drag and polarons are left out, and whether the crystal can be so doped or so heated isn't calculated.", "The remaining notes are on the crystal's structure and ground state.", "In a wide-gap oxide of Ti, V, Nb, Ta, Mo or W, the gap in r²SCAN is typically 0 to 15% below the measured edge of absorption, by our tests."], "caution": "Some of these results are doubtful; see the notes after them.", "values": {"net_doping_per_cm3": [1e+18, 1e+19, 1e+20, 1e+21], "seebeck_coefficient_microvolt_per_K": {"300 K": [772, 574, 375, 178], "600 K": [819, 621, 422, 222], "900 K": [843, 644, 446, 246]}, "seebeck_coefficient_with_scattering_by_density_of_states_microvolt_per_K": {"300 K": [742, 544, 348, 170], "600 K": [821, 623, 425, 229], "900 K": [842, 643, 445, 244]}, "seebeck_coefficient_by_axis_microvolt_per_K": {"a": {"300 K": [776, 578, 380, 182], "600 K": [822, 623, 425, 224], "900 K": [843, 644, 446, 245]}, "c": {"300 K": [719, 521, 322, 115], "600 K": [775, 576, 378, 182], "900 K": [842, 643, 446, 256]}}, "conductivity_over_relaxation_time_1e18_per_ohm_m_s": {"300 K": [0.0051, 0.051, 0.51, 5.1], "600 K": [0.0047, 0.047, 0.47, 4.6], "900 K": [0.0042, 0.042, 0.42, 4.1]}, "conductivity_over_relaxation_time_by_axis_1e18_per_ohm_m_s": {"a": {"300 K": [0.0071, 0.071, 0.71, 7.2], "600 K": [0.0067, 0.067, 0.67, 6.6], "900 K": [0.0061, 0.061, 0.6, 5.9]}, "c": {"300 K": [0.0012, 0.012, 0.12, 0.96], "600 K": [0.0007, 0.007, 0.069, 0.6], "900 K": [0.00056, 0.0056, 0.055, 0.52]}}, "fermi_level_below_the_valence_band_top_eV": {"300 K": [-0.17, -0.11, -0.05, 0.02], "600 K": [-0.38, -0.27, -0.15, -0.02], "900 K": [-0.62, -0.44, -0.26, -0.07]}, "conductivity_mass_in_electron_masses": {"300 K": [5.5, 5.5, 5.5, 5.5], "600 K": [6.0, 6.0, 6.0, 6.1], "900 K": [6.7, 6.7, 6.7, 6.8]}, "seebeck_mass_in_electron_masses": {"300 K": [8.6, 8.6, 8.6, 7.9], "600 K": [6.2, 6.2, 6.2, 5.8], "900 K": [5.0, 5.0, 5.0, 4.7]}, "highest_power_factor_over_relaxation_time_1e10_W_per_m_K2_s": {"300 K": 16, "600 K": 23, "900 K": 25}, "doping_at_that_power_factor_per_cm3": {"300 K": 1e+21, "600 K": 1e+21, "900 K": 1e+21}, "seebeck_coefficient_at_that_power_factor_microvolt_per_K": {"300 K": 178, "600 K": 222, "900 K": 246}, "gap_of_these_bands_eV": 3.19}, "structure": {"cell": {"a": 5.812, "c": 11.82}, "sites": [["Ba", "1a", 0, 0, 0], ["Ba", "2d", "1/3", "2/3", 0.2084], ["Ba", "2d", "1/3", "2/3", 0.5708], ["Nb", "2c", 0, 0, 0.3169], ["Nb", "2d", "1/3", "2/3", 0.8949], ["O", "3e", 0.5, 0, 0], ["O", "6i", 0.1634, 0.8366, 0.387], ["O", "6i", 0.1697, 0.8303, 0.8082]], "relaxed_in": "r²SCAN", "starting_structure": "a measured one from the Crystallography Open Database"}, "ground_state": {"method": "r²SCAN", "program": "dft", "energy_above_hull_meV_per_atom": 0, "magnetic_order": "none"}, "notes_on_the_results": {"notes": ["The holes are so heavy that they may hop rather than move in bands, which the calculation assumes.", "The bands have a gap of 3.19 eV, against a gap of 3.21 eV without spin–orbit coupling.", "Within 0.3 eV of their top, the valence bands have maxima at A (one valley, shared by 2 bands), at A (one valley, 0.03 eV lower), at Γ (one valley, 0.16 eV lower) and at K (2 valleys, 0.23 eV lower). Valleys with a barrier of under 15 meV between them count as one. Where two bands cross, the interpolation can make the crossing look like a valley.", "The sums count the calculated bands' states within 1.2 eV of the band edges, with BoltzTraP2's limit on the Fermi function's argument (fd._FD_XMAX) set to 60. For the second set, our script finds the mean squared velocity at each energy in bins of 0.005 meV, on up to eight randomly shifted k-meshes.", "BoltzTraP2 interpolated the bands from 116 k-points that symmetry leaves distinct, and misses further points near the edges by about 3 meV. The crystal's lattice planes lie up to 11.8 Å apart, so each k-point near a band edge was put on a line of 16 across the zone, at right angles to those planes. As a check, the sums were repeated with lines of half as many, and with a Fourier series that is smoother from one line to the next, each time with other random shifts. That changes the given tables of Seebeck coefficients and conductivities by 5% or less, with a coefficient's size taken as at least 86 μV/K and at most 500.", "The highest power factor is sought among the dopings of 10¹⁷ to 10²¹ per cm³ that give the coefficient the carriers' own sign, and leave the Fermi level within 0.5 eV of the gap. At 300, 600 and 900 K it is still rising at one of those limits."]}, "run_times": {"this_property": ["r²SCAN+SOC single point with band energies, 3 runs (24 atoms, 36 k-points): from 23 s (bands at 28 k-points) to 80 s (bands at 84 k-points) on 16 vCPUs, summing to 2.2 min.", "BoltzTraP2, band interpolation and Boltzmann transport, 3 runs (24 atoms, 23 bands): from 32 s (60 irreducible k-points) to 37 s (116 irreducible k-points) on 4 vCPUs (AMD EPYC), summing to 1.7 min.", "BoltzTraP2, band interpolation and search for valleys (24 atoms, 23 bands, 38 irreducible k-points): 3 s on 4 vCPUs (AMD EPYC).", "Together these used 42 vCPU-minutes."]}}